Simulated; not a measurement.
{"formula": "Ta6RhSb", "space_group": "Pm-3", "property": "Bader charges", "method": {"name": "r²SCAN, with Bader's analysis of the density", "program": "our DFT code", "known_error": "In our tests on over 100 crystals, our DFT code's and VASP's mean charges of an element differed by 0.01 e in the median, and by about 0.3 e at most, in perchlorates, where our DFT code's match a calculation with all the electrons."}, "notes": ["A Bader charge is not an oxidation state: in a salt it's usually smaller, and in an alloy it also counts how the atoms share the space.", "Our own script averages the atoms' charges, and gives any maximum of the density on a bond between two like atoms of a non-metal or metalloid to those atoms.", "Electrons between the atoms, as in an electride, count as an atom's unless the density has a maximum there.", "The values leave out spin–orbit coupling."], "values": {"mean_charges_e": {"Ta": 0.47, "Rh": -1.63, "Sb": -1.19}, "mean_basin_volumes_Å3": {"Ta": 16.5, "Rh": 20.7, "Sb": 22.1}}, "structure": {"cell": {"a": 5.215}, "sites": [["Ta", "6f", 0.2467, 0, 0.5], ["Rh", "1a", 0, 0, 0], ["Sb", "1b", 0.5, 0.5, 0.5]], "relaxed_in": "r²SCAN", "starting_structure": "a calculated one from the Open Quantum Materials Database"}, "ground_state": {"method": "r²SCAN", "program": "our DFT code", "energy_above_hull_meV_per_atom": 91, "magnetic_order": "none"}, "run_times": {"this_property": ["Our DFT code, r²SCAN single point with Bader charges (8 atoms, 686 k-points): 41 s on 4 vCPUs (Intel Xeon)."]}}